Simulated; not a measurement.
{"formula": "VCrIr2", "space_group": "P4/mmm", "property": "magnetic ground state among collinear orders", "method": {"name": "r²SCAN", "program": "dft", "known_error": "On metals of V to Ni other than oxides and halides in our tests, it told rightly whether a magnet has a net moment or is an antiferromagnet in 82 of 96, made strong magnets' net moments 14% too large on average, and gave moments to 13 of 22 that have no magnetic order. Its competing phases and elements may have used any of our builds. Put on one zero, their energies agreed within 0.13 meV per atom in nine of ten, but about one magnetic run in fifty ended in another state."}, "notes": ["The moments are spins alone, and a site's is that within a sphere whose radius is about 0.4 of its atom's shortest bond.", "The values with spin–orbit coupling rest on a further run, with no atom moved and the spins started along c. All the others leave it out.", "r²SCAN puts the magnetic metals Cr, Fe and Co too low in energy beside many of their compounds, so one that has been made can seem unstable, most of all where that element is among its competing phases.", "Plain r²SCAN's moments in the antiferromagnetic metals that we tested were about right where the measured ones are large, but 1 to 2 μB too high where those are about 2 μB or less. Plain r²SCAN also gives moments, small or large, to many metals that have no magnetic order."], "caution": "Some of these results are doubtful; see the notes after them.", "values": {"magnetic_order": "antiferromagnetic", "kind_of_order_is_decided_in_this_method": true, "net_moment_μB_per_formula_unit": 0.0, "site_moments_μB": {"Cr": [2.55, -2.55]}, "with_spin_orbit": {"sizes_of_spin_moments_μB": {"Cr": 2.54}}, "without_it_on_the_same_k_points": {"sizes_of_spin_moments_μB": {"Cr": 2.54}}, "list_of_orders": [{"order": "the ground state's order (spins opposed in all of the Cr–Cr pairs at 3.62 Å and all at 3.89 Å)", "energy_meV_per_magnetic_atom": -55}, {"order": "spins opposed in none of the Cr–Cr pairs at 3.62 Å and half at 3.89 Å", "energy_meV_per_magnetic_atom": -16.7}, {"order": "parallel spins on Cr with V opposed", "energy_meV_per_magnetic_atom": 0}, {"order": "spins opposed in all of the Cr–Cr pairs at 3.62 Å and half at 3.89 Å", "energy_meV_per_magnetic_atom": 43}]}, "structure": {"cell": {"a": 3.884, "c": 3.609}, "sites": [["V", "1a", 0, 0, 0], ["Cr", "1c", 0.5, 0.5, 0], ["Ir", "2e", 0, 0.5, 0.5]], "relaxed_in": "r²SCAN", "starting_structure": "a calculated one from the Alexandria database"}, "ground_state": {"method": "r²SCAN", "program": "dft", "energy_above_hull_meV_per_atom": 18}, "notes_on_the_results": {"notes": ["By their coarse meshes of k-points, the list's energies can be several meV off.", "Spins are opposed in all of the Cr–Cr pairs at 3.61 Å and in all at 3.88 Å. The spins form alternating (111) layers, 2.2 Å apart.", "This is the lowest state found from eight collinear starts. The list's distances and energies, per Cr, are from rougher runs with fewer k-points, on the structure relaxed from parallel spins. With the two compared states relaxed and with the full k-points, this state lies 56 meV per Cr below the state whose large Cr spins are parallel. The list leaves out further states, from +111 up."]}}